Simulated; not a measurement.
{"formula": "Ag4Au7Zn", "space_group": "P-1", "property": "plasma frequency and Fermi velocity", "method": {"name": "r²SCAN", "program": "The DFT code and BoltzTraP2 26.3.1", "known_error": "In our tests on 28 metals, its plasma frequencies missed the measured ones by 13% in the median and were mostly too high, most of all in the magnets Fe and FeSn, at 1.7 and 2.6 times the measured."}, "notes": ["BoltzTraP2 interpolated the bands from 11444 irreducible k-points. The sums over the Fermi surface are at 300 K, without spin–orbit coupling. The plasma frequency is Drude's, unscreened. All electrons are taken to have one mean free path λ, which isn't calculated. Correlations that make electrons heavier are left out."], "values": {"plasma_frequency_eV": 6.84, "rms_fermi_velocity_1e5_m_per_s": 10.9, "resistivity_times_mean_free_path_1e-16_ohm_m2": 11.9, "lowest_plasma_frequency_eV": 6.3, "highest_plasma_frequency_eV": 7.25, "resistivity_times_mean_free_path_along_best_axis_1e-16_ohm_m2": 10.5, "resistivity_times_mean_free_path_along_worst_axis_1e-16_ohm_m2": 13.8}, "structure": {"cell": {"a": 5.159, "b": 5.705, "c": 7.544, "alpha": 75.22, "beta": 86.27, "gamma": 87.44}, "sites": [["Ag", "2i", 0.1741, 0.5779, 0.3162], ["Ag", "2i", 0.1755, 0.0757, 0.3345], ["Au", "1a", 0, 0, 0], ["Au", "2i", 0.2588, 0.4194, 0.9914], ["Au", "2i", 0.3199, 0.1833, 0.6716], ["Au", "2i", 0.3323, 0.6962, 0.6391], ["Zn", "1d", 0.5, 0, 0]], "relaxed_in": "r²SCAN", "starting_structure": "a calculated one from the Alexandria database"}, "ground_state": {"method": "r²SCAN", "program": "dft", "energy_above_hull_meV_per_atom": 66, "magnetic_order": "none"}, "notes_on_the_results": {"notes": ["The plasma frequency is 7.25 eV at 27° from the normal to the bc plane, 6.95 at 19° from c and 6.30 at 29° from [1−10], with a root mean square of 6.84. On their own k-mesh, these sums have 0.27 states per eV and atom at the Fermi level.", "The resistivity times λ is 10.5 × 10⁻¹⁶ Ω m² at 26° from [110], 11.7 at 12° from [011] and 13.8 at 23° from [1−11], with a harmonic mean of 11.9."]}, "run_times": {"this_property": ["r²SCAN single point with band energies, 30 runs (12 atoms, 224 k-points): from 27 s (bands at 716 k-points) to 69 s (bands at 320 k-points) on 16 vCPUs, summing to 24 min.", "BoltzTraP2, band interpolation and Boltzmann transport, 3 runs (12 atoms, 6 bands): from 12 s (170 irreducible k-points) to 16 s (1,348 irreducible k-points) on 4 vCPUs (Intel Xeon), summing to 41 s.", "BoltzTraP2, band interpolation and Boltzmann transport, 2 runs (12 atoms, 6 bands): 39 s (4,026 irreducible k-points) and 6.3 min (11,444 irreducible k-points) on 32 vCPUs (AMD EPYC).", "Together these used 10 vCPU-hours."]}}